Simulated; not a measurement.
{"formula": "CuZn2InS4", "space_group": "I-42m", "property": "point defect", "of": {"defect": "Al on Zn's site"}, "method": {"name": "DD-RSH-CAM supercell at one k-point, with the atoms held where r²SCAN left them after a search in PBEsol, and corrected for its size", "program": "VASP 6.6.1, with our DFT code for the band gap and the permittivities, and pydefect 0.10.1 for the correction", "known_error": "Seventeen donors' levels were 0.19 eV from measured ones on average, but the six deeper than 0.1 eV were 0.4 off and the worst 1.7."}, "notes": ["Charges from +1 to −1 were calculated, in a supercell of 48 atoms whose images lie 10.2 Å apart. There, at one mean-value k-point, away from Γ, VASP relaxed ten defect structures with PBEsol, and then, with r²SCAN, the best at each charge that the defect held. A relaxation stops, often at its first step in the second functional, once it is predicted to gain under 4 meV more in the first or 8 meV in the second, and that gain is counted. One that runs out of steps may have up to 50 meV left. The size correction (after Kumagai and Oba) uses a static permittivity of 9.5 to 9.8 by axis.", "Only the nearest neighbours are listed, so longer bonds may be left out.", "A shallow level's depth isn't the hybrid's own, since the model takes its mass and permittivity from the study in r²SCAN.", "The remaining notes are on the crystal's structure and ground state.", "r²SCAN puts Cu's and Ag's filled d levels too high, so such a compound's gap is typically 0.6 to 1.1 eV too narrow, and can close."], "structure": {"cell": {"a": 5.454, "c": 10.958}, "sites": [["Cu", "2a", 0, 0, 0], ["Zn", "4d", 0, 0.5, 0.25], ["In", "2b", 0, 0, 0.5], ["S", "8i", 0.2362, 0.2362, 0.1286]], "relaxed_in": "r²SCAN", "starting_structure": "a calculated one from the Materials Project"}, "values": {"host_band_gap_eV": 2.71, "stable_charges": [1, 0], "transition_levels": [{"charges": "+1/0", "above_valence_band_eV": 2.68, "below_conduction_band_eV": 0.03, "kind": "shallow donor"}]}, "ground_state": {"method": "r²SCAN", "program": "our DFT code", "energy_above_hull_meV_per_atom": 5, "magnetic_order": "none"}, "notes_on_the_results": {"notes": ["VASP then ran DD-RSH-CAM on three of the defect's structures and on the perfect cell, with the atoms held. Those are the states that were stable in r²SCAN or might become so, and the hybrid hasn't tested any other charge. The valence-band top is the perfect cell's highest level, moved by r²SCAN's step from its k-point to the true top, and the gap of 2.7 eV is DD-RSH-CAM's by our DFT code. DD-RSH-CAM's share of exact exchange falls from 100% at short range to 15% at long range, which is the inverse of the crystal's electronic permittivity, and is half way between at 0.4 Å. In our tests DD-RSH-CAM gives Cu₂O its measured gap, but makes those of CuCl, CuBr and CuI 0.5 to 0.8 eV too wide.", "As the Fermi level rises through the gap, the defect's charge goes from +1 to 0. (+1/0) is shallow: no deeper state of its electron was found, and a hydrogen-like model with a calculated band mass of 0.18 free-electron masses binds it by roughly 0.027 eV. No negative state was found to be stable in the gap.", "Counting from the valence-band top, the study from r²SCAN's energies, in HSE06's gap of 2.0 eV, has (+1/0) shallow, about 0.027 eV from the conduction-band bottom by a hydrogen-like model.", "At a charge of +1, it has 4 S at 2.28 Å, where Zn had 4 S at 2.34 Å."]}, "run_times": {"this_property": ["Our DFT code, r²SCAN DFPT permittivity and Born charges with their ground state (8 atoms, 147 k-points, further k-points of its own for the field's response): 15 s on 16 vCPUs (AMD EPYC).", "Our DFT code, RPA@r²SCAN dielectric matrix at one q-point with its ground state (8 atoms, 4 k-points, 680 empty bands, 150 eV screening cutoff): 13 s on 16 vCPUs (Intel Xeon).", "Our DFT code, DD-RSH-CAM single point (8 atoms, 5×5×5 k-mesh): 51 s on 16 vCPUs (AMD EPYC).", "Our DFT code, r²SCAN single point (8 atoms, 75 k-points): 5 s on 4 vCPUs (Intel Xeon 6975P-C).", "Our DFT code, HSE06 single point (8 atoms, 5×5×5 k-mesh): 33 s on 16 vCPUs (AMD EPYC).", "Our DFT code, r²SCAN single point with band energies (8 atoms, 147 k-points, bands at 4 k-points): 5 s on 4 vCPUs (Intel Xeon 6975P-C).", "Our DFT code, r²SCAN DFPT Γ-point phonons, permittivity and Born charges with their ground state (8 atoms, 147 k-points, further k-points of its own for the field's response): 79 s on 4 vCPUs (Intel Xeon 6975P-C).", "pydefect, finite-size charge corrections, 14 runs: 2 s each on 4 vCPUs, summing to 28 s.", "Its runs, timed or not, include those on the perfect crystal, and the semilocal search for the defect's structures."]}}